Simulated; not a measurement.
{"formula": "NbCo", "space_group": "Cmcm", "property": "Bader charges", "method": {"name": "r²SCAN, with Bader's analysis of the density", "program": "our DFT code", "known_error": "In our tests on over 100 crystals, our DFT code's and VASP's mean charges of an element differed by 0.01 e in the median, and by about 0.3 e at most, in perchlorates, where our DFT code's match a calculation with all the electrons."}, "notes": ["A Bader charge is not an oxidation state: in a salt it's usually smaller, and in an alloy it also counts how the atoms share the space.", "Our own script averages the atoms' charges, and gives any maximum of the density on a bond between two like atoms of a non-metal or metalloid to those atoms.", "Electrons between the atoms, as in an electride, count as an atom's unless the density has a maximum there.", "The remaining notes are on the crystal's structure and ground state.", "r²SCAN puts the magnetic metals Cr, Fe and Co too low in energy beside many of their compounds, so one that has been made can seem unstable, most of all where that element is among its competing phases.", "r²SCAN can give a metal moments that are too large, or that the real one lacks, and can choose the wrong order."], "structure": {"cell": {"a": 2.975, "b": 9.523, "c": 4.054}, "sites": [["Nb", "4c", 0, 0.1424, 0.25], ["Co", "4c", 0, 0.4124, 0.25]], "relaxed_in": "r²SCAN", "starting_structure": "a calculated one from the Alexandria database"}, "values": {"mean_charges_e": {"Nb": 1.03, "Co": -1.03}, "mean_basin_volumes_Å3": {"Nb": 14.1, "Co": 14.7}}, "ground_state": {"method": "r²SCAN", "program": "our DFT code", "energy_above_hull_meV_per_atom": 69, "magnetic_order": "antiferromagnetic"}, "notes_on_the_results": {"notes": ["The remaining notes are on the crystal's structure and ground state.", "The crystal lies 69 meV per atom above another structure of this formula, one built by analogy with a form of NbRh, in space group Pm-3m."]}, "run_times": {"this_property": ["Our DFT code, r²SCAN single point with Bader charges (4 atoms, 3,600 k-points, spin-polarised): 69 s on 16 vCPUs (AMD EPYC)."]}}